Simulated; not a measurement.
{"material": "amorphous SiO₂/largely crystalline HfO₂ with an oxide layer of 75% U and 25% Yb", "family": "dipole layers between amorphous silica and largely crystalline hafnia", "design": {"dopant": "U", "codopant": "Yb", "share": 25}, "added_cations_1e14_per_cm2": {"U": 5.44, "Yb": 1.81}, "method": "Learned potentials made this structure. NEP89 quenched the two films, and PET-MAD relaxed them, and then, with every mass set to 25 u, melted the middle of the stack at 5000 K, held it at 3200 K for 4.5 ps, cooled it to 1400 K in 9 ps and then to 100 K, and relaxed it. r²SCAN in VASP at 420 eV (PAW, Γ point, dipole correction) then relaxed it for up to 12 steps, towards 0.12 eV/Å. Atoms tagged 0 stayed where the potentials put them, and those tagged 2 moved as one body. A threshold shift is the vacuum step of a blank, which is the same stack with a layer of HfO₂, less this stack's. The learned potential is poor for open 4f shells, so it melted Lu in place of Yb, and only the DFT relaxation tells the two apart. There Yb is trivalent, with its 4f electrons held in the core, so their levels are left out of the gap. Our DFT code has no PAW file of Eu, Gd or Yb with 4f in the core, so VASP calculated these cells. The undoped ones are our DFT code's.", "check_against_measurements": "This method missed its check: for six elements, differences between mean shifts were 0.32 V off, where 0.25 was allowed and predicting no change gives 0.44. That supports a large change's direction, and not its size. The other quantities are unchecked. No measured shift was compared for U. No measured shift was compared for Yb.", "limits": "There is no silicon channel, gate metal or fixed charge, and the layer was put at the interface by hand. The potentials have no explicit long-range electrostatics. PET-MAD's energies favour large dipoles more than r²SCAN's do, so it probably exaggerates differences between layers. The slab's free faces can set its gap. The melt's height is fixed by an assumed volume for each oxide, which the added thickness mostly repeats.", "note": "This is one small glass. Its step scatters from glass to glass by 0.6 to 1.2 V, depending on the layer, so only the mean of many is a prediction. A state's shares are of its weight inside VASP's PAW spheres, and another division would give other shares.", "zero_of_the_shifts": "The blank only adds HfO₂ to HfO₂, which should shift nothing, yet its vacuum step lies 0.26 ± 0.05 V from that of the stack with no layer, for an unknown cause. So the zero of these shifts is unsure by about that much, and those from the blank were mostly more negative than the measured ones. This layer's mean shift is negative from the blank and positive from the stack with no layer, so the calculation doesn't show which way it moves a threshold.", "threshold_shift_of_all_cells_V": {"mean": -0.079, "standard_error": 0.065, "cells": 127, "mean_from_the_stack_with_no_layer": 0.186}, "r2SCAN": {"vacuum_step_hafnia_less_silica_eV": -1.544, "slab_gap_eV": 1.11, "highest_filled_state_shares": {"O": 0.87, "Si": 0.0, "Hf": 0.0, "Yb": 0.12, "U": 0.0}, "lowest_empty_state_shares": {"O": 0.02, "Si": 0.0, "Hf": 0.0, "Yb": 0.0, "U": 0.98}, "threshold_shift_V": 0.628, "largest_force_left_eV_per_angstrom": 1.146, "dopants": {"U": {"effective_coordination_number": 4.52, "oxygen_bond_angstrom": 2.016, "share_of_its_oxygens_on_Si": 0.24, "share_of_its_oxygens_on_Hf": 0.62}, "Yb": {"effective_coordination_number": 4.41, "oxygen_bond_angstrom": 2.165, "share_of_its_oxygens_on_Si": 0.88, "share_of_its_oxygens_on_Hf": 0.0}}, "Si_O_Si_bridges": 38, "oxygens_on_one_Si": 20, "O_O_bonds": 0}, "structure_from_the_learned_potentials": {"cell_angstrom": [10.5, 10.5, 31.0], "elements": "O O O O O O O O O O Si O O Si O Si O Si Si Si O O Si O Si Si O O O O O O O O O Si Si Si Si O O O O Si Si Si Si O O O O O O Si O Si Si Si O Si Si O O O Si O O O O O O O O O Hf O O Hf O O O O Hf Hf O Hf Hf O O O O O O O Hf Hf Hf O O O Hf O O O O Hf O O O O O Hf Hf O O O O Hf O O O Hf Hf O O Hf Hf O O O Hf O Hf O O Hf Hf O Hf O Hf O O O O O O O O O O Yb O O O U O O O U U O U U O O O O U O Yb O O", "tags": "11111101011001100110110011000111111010000000110010101101010001010100000021221212222211112112111112211221111222121222221121212211222221111121221111111111111111111111111111111", "positions_angstrom": [[0.083, 6.921, 15.385], [5.498, 6.985, 11.318], [9.325, 9.657, 11.142], [1.21, 0.322, 10.803], [10.464, 4.72, 11.005], [7.797, 8.605, 12.964], [4.453, 9.65, 7.197], [9.515, 0.745, 14.113], [8.537, 1.467, 6.749], [8.642, 6.886, 11.164], [4.44, 8.073, 14.077], [7.376, 3.233, 5.436], [0.946, 4.693, 7.438], [2.037, 1.086, 12.033], [5.705, 10.37, 10.864], [6.876, 3.673, 9.359], [5.668, 2.308, 6.961], [5.088, 0.164, 12.33], [0.623, 3.161, 10.803], [7.638, 4.477, 6.477], [7.671, 4.649, 10.426], [6.939, 2.126, 9.898], [7.037, 1.801, 6.221], [3.736, 7.984, 9.256], [0.533, 0.451, 14.75], [10.363, 10.256, 10.034], [4.227, 7.091, 6.85], [0.634, 2.072, 7.029], [2.06, 8.692, 7.331], [7.976, 7.688, 19.853], [5.7, 7.058, 14.313], [3.442, 5.72, 10.412], [2.202, 3.519, 16.889], [9.852, 2.399, 11.463], [1.132, 5.56, 13.562], [10.15, 5.696, 7.461], [9.039, 8.301, 11.99], [1.544, 3.213, 7.767], [5.978, 0.838, 9.608], [6.539, 0.26, 5.844], [0.088, 8.867, 9.163], [5.784, 6.479, 8.826], [7.687, 3.846, 7.975], [4.573, 2.698, 8.087], [1.51, 2.077, 17.326], [4.603, 6.757, 9.984], [0.469, 8.68, 7.581], [9.09, 5.178, 6.336], [3.246, 7.573, 13.17], [5.279, 3.87, 9.001], [5.044, 9.457, 13.417], [10.352, 9.984, 6.805], [3.638, 0.808, 12.058], [4.594, 4.249, 14.67], [9.738, 0.863, 8.936], [10.338, 6.499, 13.82], [5.798, 6.813, 7.219], [9.104, 5.487, 10.442], [4.536, 1.378, 9.043], [9.944, 0.983, 7.335], [3.575, 8.362, 7.667], [2.703, 1.29, 18.079], [6.461, 5.6, 6.39], [7.405, 3.653, 12.786], [6.073, 9.755, 7.06], [1.869, 2.726, 11.81], [9.519, 5.755, 8.955], [6.605, 8.215, 6.908], [3.15, 3.108, 7.426], [6.627, 10.364, 8.476], [1.504, 2.949, 9.355], [10.481, 7.232, 7.064], [4.625, 1.288, 23.747], [10.42, 4.774, 16.874], [1.123, 8.01, 25.137], [1.12, 9.264, 23.553], [4.702, 7.747, 19.684], [6.371, 5.425, 24.036], [4.006, 8.22, 15.677], [1.125, 6.538, 23.749], [6.371, 4.05, 25.506], [8.119, 9.266, 23.554], [9.872, 5.427, 24.036], [4.624, 2.758, 25.138], [6.027, 0.385, 15.643], [1.071, 4.021, 21.475], [6.043, 2.398, 16.098], [9.815, 10.367, 21.87], [8.122, 6.541, 23.746], [6.445, 2.685, 21.605], [9.839, 5.171, 21.93], [1.125, 4.012, 23.557], [6.378, 10.435, 21.884], [2.977, 10.425, 21.884], [6.416, 6.417, 20.213], [1.142, 9.214, 21.421], [8.269, 3.744, 21.376], [2.874, 1.61, 25.564], [2.872, 4.051, 25.515], [6.572, 7.946, 16.842], [8.138, 9.059, 21.406], [9.868, 1.612, 25.564], [2.874, 6.862, 25.564], [6.309, 5.165, 21.86], [6.039, 5.84, 18.219], [9.844, 1.061, 19.61], [2.956, 7.878, 21.662], [6.372, 9.302, 25.512], [8.123, 1.293, 23.738], [4.622, 6.54, 23.745], [4.659, 2.492, 19.905], [9.87, 0.176, 24.037], [9.708, 6.53, 19.864], [6.371, 6.859, 25.563], [9.872, 6.861, 25.562], [4.628, 9.265, 23.552], [4.619, 4.013, 23.555], [2.872, 0.176, 24.036], [10.091, 2.684, 21.206], [7.718, 2.314, 15.11], [1.121, 1.288, 23.753], [3.021, 1.133, 20.029], [4.624, 8.009, 25.136], [5.747, 4.549, 15.791], [2.873, 9.303, 25.505], [8.122, 2.76, 25.133], [4.564, 3.828, 21.463], [1.634, 8.09, 19.625], [8.122, 4.018, 23.551], [6.377, 1.609, 25.561], [8.121, 8.01, 25.137], [9.871, 4.053, 25.508], [6.375, 0.173, 24.036], [2.859, 5.152, 21.96], [10.02, 7.922, 21.315], [9.955, 8.741, 16.847], [4.687, 9.06, 21.452], [4.683, 10.423, 19.896], [1.122, 2.761, 25.141], [9.908, 10.186, 18.12], [2.873, 5.423, 24.041], [9.867, 9.303, 25.509], [6.342, 7.892, 21.706], [4.432, 2.658, 14.886], [0.074, 3.329, 14.368], [1.081, 5.387, 19.927], [8.147, 2.42, 19.738], [4.444, 5.257, 20.05], [4.828, 4.737, 13.143], [7.994, 10.416, 19.887], [2.634, 2.72, 21.248], [6.695, 6.085, 12.74], [0.622, 9.512, 15.447], [1.505, 0.598, 13.461], [6.262, 1.777, 17.978], [2.902, 6.632, 19.894], [0.995, 1.472, 15.922], [8.147, 5.171, 19.959], [1.163, 0.284, 20.153], [5.098, 6.898, 16.883], [7.446, 10.388, 14.396], [10.115, 7.192, 18.086], [9.022, 3.232, 13.492], [6.405, 1.301, 19.924], [6.375, 0.972, 13.004], [8.95, 5.618, 13.6], [10.338, 7.812, 12.836], [3.271, 5.204, 15.105], [1.446, 5.217, 16.073], [8.351, 9.326, 15.717], [2.994, 5.693, 12.434], [3.134, 6.303, 17.672], [0.316, 2.309, 18.399]]}, "structure_after_r2SCAN": {"cell_angstrom": [10.5, 10.5, 31.0], "elements": "O O O O O O O O O O Si O O Si O Si O Si Si Si O O Si O Si Si O O O O O O O O O Si Si Si Si O O O O Si Si Si Si O O O O O O Si O Si Si Si O Si Si O O O Si O O O O O O O O O Hf O O Hf O O O O Hf Hf O Hf Hf O O O O O O O Hf Hf Hf O O O Hf O O O O Hf O O O O O Hf Hf O O O O Hf O O O Hf Hf O O Hf Hf O O O Hf O Hf O O Hf Hf O Hf O Hf O O O O O O O O O O Yb O O O U O O O U U O U U O O O O U O Yb O O", "tags": "11111101011001100110110011000111111010000000110010101101010001010100000021221212222211112112111112211221111222121222221121212211222221111121221111111111111111111111111111111", "positions_angstrom": [[-0.213, 6.66, 15.258], [5.521, 6.906, 11.288], [9.3, 9.666, 11.117], [1.181, 0.324, 10.795], [10.481, 4.708, 10.962], [7.683, 8.645, 12.804], [4.453, 9.65, 7.197], [9.19, 0.496, 14.18], [8.537, 1.467, 6.749], [8.635, 6.924, 11.029], [4.277, 7.826, 13.829], [7.376, 3.233, 5.436], [0.946, 4.693, 7.438], [1.921, 1.073, 12.073], [5.636, 10.412, 10.89], [6.876, 3.673, 9.359], [5.668, 2.308, 6.961], [4.974, 0.117, 12.345], [0.575, 3.136, 10.751], [7.638, 4.477, 6.477], [7.661, 4.647, 10.447], [6.947, 2.121, 9.892], [7.037, 1.801, 6.221], [3.736, 7.984, 9.256], [0.26, 0.28, 14.718], [10.347, 10.257, 10.016], [4.227, 7.091, 6.85], [0.634, 2.072, 7.029], [2.06, 8.692, 7.331], [7.977, 7.2, 19.486], [5.651, 6.967, 14.191], [3.443, 5.64, 10.337], [1.94, 3.279, 16.81], [9.78, 2.358, 11.332], [0.899, 5.433, 13.452], [10.15, 5.696, 7.461], [8.98, 8.284, 11.876], [1.544, 3.213, 7.767], [5.978, 0.838, 9.608], [6.539, 0.26, 5.844], [0.088, 8.867, 9.163], [5.784, 6.479, 8.826], [7.687, 3.846, 7.975], [4.573, 2.698, 8.087], [1.367, 1.785, 17.26], [4.582, 6.728, 9.97], [0.469, 8.68, 7.581], [9.09, 5.178, 6.336], [3.183, 7.262, 12.857], [5.279, 3.87, 9.001], [4.87, 9.305, 13.338], [10.352, 9.984, 6.805], [3.516, 0.765, 12.169], [4.315, 3.996, 14.522], [9.738, 0.863, 8.936], [10.099, 6.345, 13.671], [5.798, 6.813, 7.219], [9.099, 5.485, 10.43], [4.536, 1.378, 9.043], [9.944, 0.983, 7.335], [3.575, 8.362, 7.667], [2.645, 0.918, 17.719], [6.461, 5.6, 6.39], [7.176, 3.424, 12.654], [6.073, 9.755, 7.06], [1.796, 2.732, 11.82], [9.519, 5.755, 8.955], [6.605, 8.215, 6.908], [3.15, 3.108, 7.426], [6.627, 10.364, 8.476], [1.504, 2.949, 9.355], [10.481, 7.232, 7.064], [4.563, 0.831, 23.314], [10.088, 4.301, 16.58], [1.061, 7.552, 24.704], [1.058, 8.806, 23.12], [4.558, 7.206, 19.336], [6.31, 4.968, 23.603], [3.693, 7.862, 15.384], [1.063, 6.081, 23.316], [6.309, 3.593, 25.073], [8.057, 8.808, 23.121], [9.81, 4.97, 23.603], [4.562, 2.301, 24.705], [6.212, 0.345, 15.735], [0.965, 3.419, 21.033], [6.047, 2.43, 15.98], [9.718, 9.925, 21.395], [8.06, 6.084, 23.313], [6.359, 2.228, 21.219], [9.808, 4.715, 21.484], [1.064, 3.555, 23.124], [6.275, 9.978, 21.453], [2.927, 9.925, 21.488], [6.389, 5.956, 19.801], [1.106, 8.621, 21.044], [8.177, 3.296, 21.008], [2.812, 1.153, 25.131], [2.81, 3.594, 25.082], [5.755, 8.38, 16.999], [8.054, 8.546, 21.016], [9.806, 1.155, 25.131], [2.812, 6.405, 25.131], [6.262, 4.696, 21.449], [6.239, 5.841, 17.715], [9.777, 0.514, 19.505], [2.89, 7.393, 21.276], [6.31, 8.845, 25.079], [8.061, 0.836, 23.305], [4.561, 6.083, 23.312], [4.559, 1.912, 19.628], [9.808, -0.282, 23.604], [9.716, 6.064, 19.569], [6.309, 6.402, 25.13], [9.81, 6.404, 25.129], [4.567, 8.808, 23.118], [4.558, 3.556, 23.122], [2.81, -0.281, 23.603], [9.938, 2.169, 21.091], [7.766, 2.654, 15.135], [1.06, 0.831, 23.32], [2.911, 0.627, 19.668], [4.562, 7.552, 24.703], [5.404, 4.502, 15.659], [2.811, 8.846, 25.072], [8.06, 2.302, 24.7], [4.524, 3.342, 21.05], [1.354, 7.36, 19.407], [8.061, 3.56, 23.118], [6.315, 1.152, 25.128], [8.06, 7.553, 24.704], [9.809, 3.596, 25.075], [6.313, -0.284, 23.603], [2.813, 4.694, 21.467], [9.888, 7.45, 21.057], [9.87, 8.361, 16.634], [4.591, 8.578, 21.028], [4.587, 9.919, 19.461], [1.06, 2.304, 24.708], [9.794, 9.835, 17.884], [2.811, 4.966, 23.608], [9.806, 8.846, 25.076], [6.268, 7.428, 21.26], [4.417, 2.402, 14.783], [-0.041, 3.102, 14.148], [1.028, 4.783, 19.494], [8.131, 1.857, 19.505], [4.509, 4.679, 19.532], [4.632, 4.528, 13.016], [7.857, 9.905, 19.497], [2.568, 2.215, 20.903], [6.481, 5.683, 12.618], [0.468, 9.287, 15.277], [1.23, 0.607, 13.445], [6.232, 1.883, 17.831], [2.82, 6.017, 19.571], [0.597, 1.264, 15.956], [8.105, 4.704, 19.564], [1.144, -0.379, 19.751], [4.95, 6.743, 16.59], [7.207, 9.875, 14.383], [10.101, 6.71, 17.753], [8.828, 2.998, 13.357], [6.322, 0.811, 19.571], [6.278, 0.771, 13.152], [8.722, 5.476, 13.356], [10.161, 7.75, 12.836], [2.911, 4.801, 14.819], [1.153, 4.94, 15.964], [8.146, 8.66, 15.594], [2.735, 5.366, 12.246], [2.888, 5.947, 17.408], [0.454, 1.95, 18.603]]}, "run_times": ["melt and quench of 2 cells with the learned potential PET-MAD, 64 runs (173 atoms): 2,969 to 5,810 s each on 4 vCPUs (AMD EPYC, Intel Xeon).", "r²SCAN relaxation in VASP, 127 runs (173 atoms): 1,730 to 6,597 s each on 16 vCPUs (AMD EPYC, Intel Xeon).", "HSE06 single point in VASP, 4 runs (173 atoms): 1,782 to 3,195 s each on 16 vCPUs (AMD EPYC, Intel Xeon).", "r²SCAN relaxation in VASP, with no result as it passed its time limit: 24,004 s on 16 vCPUs (Intel Xeon)."]}